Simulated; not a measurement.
{"formula": "Ca3Ag2Zn7", "space_group": "R-3m", "property": "relaxed structure and formation energy", "method": {"name": "r²SCAN", "program": "dft", "known_error": "On alloys and other crystals with few anions or none in our tests, it missed measured formation enthalpies by 0.05 eV per atom and volumes by 1.5% on average. Its competing phases and elements may have used any of our builds. Put on one zero, their energies agreed within 0.13 meV per atom in nine of ten, but about one magnetic run in fifty ended in another state."}, "notes": ["A learned potential took the relaxation's first steps, and DFT finished it. No distortion of lower symmetry was looked for, except any that an order of spins or orbitals brings, so the crystal may be unstable against one.", "The hull is built from a list of measured and predicted phases of these elements, in the same method. Most of those were relaxed by a learned potential and then loosely by DFT, which in a few left the potential's cell as it was.", "In our tests the cohesive energies of 22 transition metals missed by 0.4 eV per atom on average, and a compound carries its elements' errors in proportion.", "The states at the Fermi level are averaged over about 0.1 eV.", "A label such as Ca1 counts that element's sites, in the structure's order.", "The formation energy is relative to fcc Ca, fcc Ag and hcp Zn.", "Our list of phases has no other structure of this formula, so none was compared."], "structure": {"cell": {"a": 5.45, "c": 26.486}, "sites": [["Ca", "3a", 0, 0, 0], ["Ca", "6c", 0, 0, 0.1433], ["Ag", "6c", 0, 0, 0.3343], ["Zn", "3b", 0, 0, 0.5], ["Zn", "18h", 0.1648, 0.8352, 0.2493]], "relaxed_in": "r²SCAN", "before_relaxation": {"source": "a calculated one from the Alexandria database", "space_group": "R-3m", "cell": {"a": 5.503, "c": 26.913}, "sites": [["Ca", "3a", 0, 0, 0], ["Ca", "6c", 0, 0, 0.1433], ["Ag", "6c", 0, 0, 0.3345], ["Zn", "3b", 0, 0, 0.5], ["Zn", "18h", 0.1645, 0.8355, 0.2489]]}}, "values": {"formation_energy_eV_per_atom": -0.265, "energy_above_hull_meV_per_atom": 17, "cohesive_energy_eV_per_atom": 2.12, "band_gap_eV": 0.0, "states_at_fermi_level_per_eV_per_atom": 0.42, "unenhanced_sommerfeld_coefficient_mJ_per_K2_per_mol_of_atoms": 0.99, "density_g_per_cm3": 5.8, "volume_Å3_per_atom": 18.93, "magnetic_order": "none", "dimensions_of_bonding": 3, "is_polar": false, "nearest_neighbours_Å": {"Zn–Zn": 2.7, "Ag–Zn": 2.71, "Ca–Ag": 3.15, "Ca–Zn": 3.15}, "neighbours": {"Ca1": "6 Ag at 3.15 Å, 12 Zn at 3.52 Å and 2 Ca at 3.80 Å", "Ca2": "12 Zn (6 at 3.15 and 6 at 3.21 Å) and 4 Ca (3 at 3.38 and 1 at 3.80 Å)", "Ag": "6 Zn (3 at 2.71 and 3 at 2.74 Å), 3 Ca at 3.15 Å and 3 Ag at 3.15 Å", "Zn1": "6 Zn at 2.71 Å and 6 Ca at 3.21 Å [icosahedron]", "Zn2": "5 Zn (2 at 2.70, 1 at 2.71 and 2 at 2.76 Å), 2 Ag at 2.71 and 2.74 Å and 5 Ca (2 at 3.15, 1 at 3.21 and 2 at 3.52 Å) [icosahedron]"}, "lowest_mixture_of_other_formulas": [{"formula": "CaZn5", "space_group": "P6/mmm", "share_of_atoms": 0.5, "formation_energy_eV_per_atom": -0.263, "structure_is_from": "the Materials Project"}, {"formula": "Ca2Ag3Zn", "space_group": "Cm", "share_of_atoms": 0.333, "formation_energy_eV_per_atom": -0.294, "structure_is_from": "OQMD"}, {"formula": "CaZn2", "space_group": "Imma", "share_of_atoms": 0.167, "formation_energy_eV_per_atom": -0.318, "structure_is_from": "the Materials Project"}], "energy_above_that_mixture_meV_per_atom": 17}, "notes_on_the_results": {"notes": ["The relaxed crystal is itself among the listed phases, one from Alexandria.", "No lower state came from starting with parallel or opposed spins."]}, "run_times": {"relaxation_and_ground_state": ["The learned potential PET-MAD, first guess at the structure, which DFT may not use (12 atoms): 17 s on 4 vCPUs (AMD EPYC).", "r²SCAN single point, 9 runs (12 atoms): from 9 s (196 k-points, light settings) to 30 s (196 k-points, spin-polarised, light settings) on 4 vCPUs (AMD EPYC), summing to 2.7 min.", "r²SCAN single point, 3 runs (24 atoms, spin-polarised, light settings): from 16 s (98 k-points) to 32 s (100 k-points) on 16 vCPUs (AMD EPYC), summing to 65 s.", "r²SCAN relaxation, 2 runs (12 atoms): 12 s (196 k-points, 5 steps) and 13 s (500 k-points, 4 steps) on 16 vCPUs (AMD EPYC).", "r²SCAN single point with band energies (12 atoms, 196 k-points, bands at 98 k-points): 12 s on 16 vCPUs (AMD EPYC).", "Together these used 39 vCPU-minutes."]}}